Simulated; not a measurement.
{"formula": "SrMn(SeO3)2", "space_group": "P2_1/c", "property": "effective masses", "method": {"name": "r²SCAN+U without spin–orbit coupling or phonons, as the bare bands' conductivity masses, averaged over each edge's carriers at 300 K", "program": "The DFT code and BoltzTraP2 26.3.1"}, "notes": ["A carrier's mass is the harmonic mean over directions.", "The distance to the next band is the least at one k-point, among the states within 0.1 eV of the edge.", "The moments are held in their order, which a real crystal may have lost at 300 K. Another order, even of nearly the same energy, can halve or double a heavy mass.", "Values are capped at 50 mₑ. A heavier mass is only rough, and the interpolation's noise can make it far too light.", "These masses can depend strongly on the U, and with the same U two codes differed by a quarter in one of our tests. Real carriers in such a crystal may hop as small polarons, which are left out.", "The remaining notes are on the crystal's structure and ground state.", "In our tests on oxides, the gap in r²SCAN with a U missed measured ones by 0.5 eV on average, and was about as often too wide as too narrow.", "r²SCAN+U can choose the wrong magnetic order, or give one to a crystal that really has none."], "caution": "Some of these results are doubtful; see the notes after them.", "structure": {"cell": {"a": 4.467, "b": 14.817, "c": 10.333, "beta": 111.58}, "sites": [["Sr", "4e", 0.2054, 0.1167, 0.4621], ["Mn", "4e", 0.0169, 0.1549, 0.7841], ["Se", "4e", 0.1414, 0.6981, 0.4288], ["Se", "4e", 0.4519, -0.0014, 0.2226], ["O", "4e", 0.0742, 0.5114, 0.7246], ["O", "4e", 0.0962, 0.2012, 0.243], ["O", "4e", 0.1273, 0.1998, 0.9893], ["O", "4e", 0.2318, 0.6885, 0.9391], ["O", "4e", 0.3452, 0.5328, 0.1108], ["O", "4e", 0.4608, 0.1157, 0.7623]], "relaxed_in": "r²SCAN+U (U = 1.7 eV on Mn)", "starting_structure": "a measured one from the Crystallography Open Database"}, "values": {"electron_mass_mₑ": 6.3, "electron_masses_by_direction_mₑ": {"at 8° from the normal to the bc plane": 4.4, "at 8° from c": 6.5, "along b": 11}, "electron_density_of_states_mass_mₑ": 7.5, "effective_density_of_conduction_states_at_300_K_per_cm3": 5.1e+20, "distance_to_the_next_conduction_band_of_its_spin_eV": 0.0, "hole_mass_mₑ": 49, "hole_masses_by_direction_mₑ": {"at 4° from c": 32, "along b": "over 50", "at 4° from the normal to the bc plane": "over 50"}, "hole_density_of_states_mass_mₑ": 18, "effective_density_of_valence_states_at_300_K_per_cm3": 1.9e+21, "distance_to_the_next_valence_band_of_its_spin_eV": 0.0}, "ground_state": {"method": "r²SCAN+U", "program": "dft", "energy_above_hull_meV_per_atom": 0, "magnetic_order": "antiferromagnetic"}, "notes_on_the_results": {"notes": ["Two bands of one spin meet at the conduction bottom.", "Holes: 31.5 mₑ at 4° from c, 55 along b and 89 at 4° from the normal to the bc plane, with a harmonic mean of 49.0. Their density-of-states mass, with all bands and valleys, is 18.1 mₑ. At the edge's own wavevector, the next band of its spin lies 0.02 eV lower. Among the states within 0.1 eV of the edge, that vertical distance falls to zero.", "The magnetic cell is twice as large as the crystal's primitive cell. That folds the bands, so the next band can be the same one, brought from another wavevector."], "on_the_method": {"known_error": "We have no test on magnets or on bands as narrow as its electrons' and holes', whose masses depend strongly on the functional and the U, and whose real carriers often hop as small polarons."}}, "run_times": {"this_property": ["r²SCAN+U single point with band energies, 8 runs (80 atoms, 40 k-points, spin-polarised): from 93 s (bands at 2 k-points) to 10 min (bands at 160 k-points) on 16 vCPUs (AMD EPYC), summing to 60 min.", "BoltzTraP2, band interpolation and Boltzmann transport (80 atoms, 40 bands, 258 irreducible k-points): 6 s on 4 vCPUs (AMD EPYC).", "Together these used 16 vCPU-hours."]}}